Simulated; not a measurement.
{"formula": "Sb2Te5", "space_group": "C2/m", "property": "Seebeck coefficient against doping and temperature", "of": {"carriers": "electrons"}, "method": {"name": "Boltzmann equation at a constant relaxation time, on HSE06's bands with spin–orbit coupling, as our own script fitted them to its levels and r²SCAN's", "program": "The DFT code and BoltzTraP2 26.3.1", "known_error": "In our tests on 16 doped crystals with gaps under 1 eV in r²SCAN, it missed 66 measured coefficients by 20 μV/K in the median, and nine in ten by under 70. Our checks add no k-points between the lines that a note describes, so a value can occasionally be off by several times what they show, above all where many bands cross near an edge, as in a supercell."}, "notes": ["The undoped values hang on the gap, and the coefficient above all on the assumption that electrons and holes have the same relaxation time. At 300 K they hold only for a perfect crystal, since a real one's defects can outnumber so few carriers.", "Each mass is that of one parabolic band with as many electrons and the same conductivity or Seebeck coefficient. Those are of the electrons alone, and count the undoped crystal's own among them.", "The values without an axis are for grains of all orientations side by side. In so low a symmetry the axes are the conductivity's principal ones, which are found anew at each doping and temperature.", "While one sign of carrier conducts, the coefficient depends on how the relaxation time changes with energy, and not on its length. The second set of values has scattering in proportion to the density of states, which in doped crystals missed measurements by more, nearly always falling short, and sometimes had the wrong sign.", "Doping only moves the Fermi level in the static crystal's bands, which is crude at 10²¹ per cm³. Phonon drag and polarons are left out, and whether the crystal can be so doped or so heated isn't calculated.", "The remaining notes are on the crystal's structure and ground state.", "Without spin–orbit coupling, a narrow gap in r²SCAN+rVV10 of a compound of Sb, Te, Hg or Tl can be too wide as well as too narrow.", "With spin–orbit coupling a gap in r²SCAN+rVV10 is usually too narrow, so it needn't be nearer the real one than the gap without."], "structure": {"cell": {"a": 15.301, "b": 4.145, "c": 9.238, "beta": 110.61}, "sites": [["Sb", "4i", 0.3756, 0, 0.6731], ["Te", "2a", 0, 0, 0], ["Te", "4i", 0.1339, 0, 0.5429], ["Te", "4i", 0.4239, 0, 0.1633]], "relaxed_in": "r²SCAN+rVV10", "starting_structure": "a calculated one from the Open Quantum Materials Database"}, "values": {"net_doping_per_cm3": [1e+18, 1e+19, 1e+20, 1e+21], "seebeck_coefficient_microvolt_per_K": {"300 K": [-364, -180, -56, -35], "600 K": [-426, -274, -124, -67], "900 K": [-184, -318, -187, -92]}, "seebeck_coefficient_with_scattering_by_density_of_states_microvolt_per_K": {"300 K": [-306, -128, -13, 7], "600 K": [-375, -204, -44, 11], "900 K": [-222, -240, -83, 10]}, "seebeck_coefficient_by_axis_microvolt_per_K": {"best conducting": {"300 K": [-368, -184, -60, -28], "600 K": [-434, -278, -123, -52], "900 K": [-196, -317, -178, -72]}, "second": {"300 K": [-356, -172, -46, null], "600 K": [-411, -264, -123, -87], "900 K": [-153, -316, -198, -117]}, "third": {"300 K": [-369, -185, -58, -39], "600 K": [-422, -287, -144, -75], "900 K": [-239, -339, -218, -100]}}, "conductivity_over_relaxation_time_1e18_per_ohm_m_s": {"300 K": [0.16, 1.6, 12, 68], "600 K": [0.15, 1.3, 11, 65], "900 K": [0.48, 1.2, 9.5, 59]}, "conductivity_over_relaxation_time_by_axis_1e18_per_ohm_m_s": {"best conducting": {"300 K": [0.28, 2.8, 23, 110], "600 K": [0.27, 2.4, 21, 100], "900 K": [0.86, 2.2, 17, 93]}, "second": {"300 K": [0.17, 1.6, 10, null], "600 K": [0.15, 1.3, 9.8, 73], "900 K": [0.48, 1.2, 9.0, 68]}, "third": {"300 K": [0.028, 0.27, 2.2, 19], "600 K": [0.028, 0.25, 2.2, 18], "900 K": [0.099, 0.25, 2.1, 16]}}, "undoped_seebeck_coefficient_microvolt_per_K": {"300 K": null, "600 K": -160, "900 K": -120}, "undoped_seebeck_coefficient_with_scattering_by_density_of_states_microvolt_per_K": {"300 K": null, "600 K": -293, "900 K": -190}, "undoped_seebeck_coefficient_by_axis_microvolt_per_K": {"best conducting": {"300 K": -331, "600 K": -195, "900 K": -134}, "second": {"300 K": null, "600 K": -96, "900 K": -81}, "third": {"300 K": -241, "600 K": -197, "900 K": -203}}, "undoped_conductivity_over_relaxation_time_1e18_per_ohm_m_s": {"300 K": 0.00019, "600 K": 0.054, "900 K": 0.45}, "undoped_conductivity_over_relaxation_time_by_axis_1e18_per_ohm_m_s": {"best conducting": {"300 K": 0.00032, "600 K": 0.094, "900 K": 0.8}, "second": {"300 K": 0.00022, "600 K": 0.057, "900 K": 0.46}, "third": {"300 K": 3.7e-05, "600 K": 0.011, "900 K": 0.091}}, "undoped_carriers_of_each_sign_per_cm3": {"300 K": 750000000000000.0, "600 K": 2.6e+17, "900 K": 2.6e+18}, "fermi_level_above_the_conduction_band_bottom_eV": {"300 K": [-0.04, 0.03, 0.18, 0.46], "600 K": [-0.15, -0.02, 0.15, 0.44], "900 K": [-0.2, -0.1, 0.1, 0.41]}, "conductivity_mass_in_electron_masses": {"300 K": [0.17, 0.18, 0.24, 0.41], "600 K": [0.21, 0.21, 0.26, 0.43], "900 K": [0.25, 0.26, 0.3, 0.48]}, "seebeck_mass_in_electron_masses": {"300 K": [0.36, 0.37, 0.41, 1.2], "600 K": [0.41, 0.41, 0.51, 1.2], "900 K": [0.51, 0.52, 0.62, 1.1]}, "highest_power_factor_over_relaxation_time_1e10_W_per_m_K2_s": {"300 K": 8.6, "600 K": 30, "900 K": 52}, "doping_at_that_power_factor_per_cm3": {"300 K": 6e+20, "600 K": 8e+20, "900 K": 7e+20}, "seebeck_coefficient_at_that_power_factor_microvolt_per_K": {"300 K": -44, "600 K": -74, "900 K": -106}, "with_a_coefficient_of_at_least_100_microvolt_per_K": {"highest_power_factor_over_relaxation_time_1e10_W_per_m_K2_s": {"300 K": 5.3, "600 K": 22}, "doping_at_that_power_factor_per_cm3": {"300 K": 2e+19, "600 K": 2e+20}, "seebeck_coefficient_at_that_power_factor_microvolt_per_K": {"300 K": -136, "600 K": -100}}, "gap_of_these_bands_eV": 0.49}, "ground_state": {"method": "r²SCAN+rVV10", "program": "dft", "energy_above_hull_meV_per_atom": 109, "magnetic_order": "none"}, "notes_on_the_results": {"notes": ["The bands are r²SCAN's, corrected by a fit to HSE06's own levels at 37 k-points. Near the edges the fit misses a point that is left out of it by about 6 meV, on average.", "The bands have a gap of 0.49 eV, against a gap of 0.31 eV in r²SCAN with spin–orbit coupling. HSE06 was made self-consistent on a thin k-mesh, which can widen a narrow gap by about 0.05 eV.", "Within 0.3 eV of their bottom, the conduction bands have minima at a point near k = (0.4, 0, 0.33) (2 valleys), at a point near k = (0.01, 0.32, 0) (2 valleys, 0.25 eV higher) and at a point near k = (0.99, 0.3, −0.5) (2 valleys, 0.28 eV higher). Here k is in the reciprocal axes of the conventional cell. Valleys with a barrier of under 15 meV between them count as one. Where two bands cross, the interpolation can make the crossing look like a valley.", "The sums count the calculated bands' states within 1.2 eV of the band edges, with BoltzTraP2's limit on the Fermi function's argument (fd._FD_XMAX) set to 60. For the second set, our script finds the mean squared velocity at each energy in bins of 0.005 meV, on up to eight randomly shifted k-meshes.", "BoltzTraP2 interpolated the bands from 2,023 k-points that symmetry leaves distinct, and misses further points near the edges by about 1 meV. The crystal's lattice planes lie up to 8.6 Å apart, so each k-point near a band edge was put on a line of 12 across the zone, at right angles to those planes. As a check, the sums were repeated with lines of half as many, and with a Fourier series that is smoother from one line to the next, each time with other random shifts. That changes the given tables of Seebeck coefficients and conductivities by 5% or less, with a coefficient's size taken as at least 86 μV/K and at most 500. Any that it changes by over 5%, or doesn't give, is null, as is an axis's coefficient wherever its conductivity is. So is any mass or power factor that rests on one, or itself changes by over 10%, or whose best doping isn't settled.", "The undoped crystal's own electrons and holes change the coefficient by 10 μV/K or more up to 10¹⁸ per cm³ at 600 K and up to 10¹⁹ at 900 K, and the second set's often at heavier doping and lower temperature too. Those values hang on the gap, and on giving electrons and holes the same relaxation time.", "The highest power factor is sought among the dopings of 10¹⁷ to 10²¹ per cm³ that give the coefficient the carriers' own sign, and leave the Fermi level within 0.5 eV of the gap. At 300 and 600 K its coefficient is under 100 μV/K in size, so the carriers' own conduction of heat would leave a poor thermoelectric."]}, "run_times": {"this_property": ["r²SCAN single point, 2 runs (7 atoms): 6 s (36 k-points) and 14 s (144 k-points) on 4 vCPUs (AMD EPYC).", "r²SCAN single point with band energies (7 atoms, 96 k-points, bands at 158 k-points): 12 s on 16 vCPUs (AMD EPYC).", "r²SCAN single point with band energies, 3 runs (7 atoms, 96 k-points): from 16 s (bands at 40 k-points) to 18 s (bands at 20 k-points) on 4 vCPUs (AMD EPYC), summing to 51 s.", "r²SCAN+SOC single point with band energies, 10 runs (7 atoms, 80 k-points): from 11 s (bands at 7 k-points) to 36 s (bands at 118 k-points) on 16 vCPUs (AMD EPYC), summing to 4.3 min.", "Gaussian-process model of a hybrid's correction to the bands, 3 runs: 2 to 3 s each on 4 vCPUs (Intel Xeon), summing to 7 s.", "HSE06+SOC single point with band energies, 2 runs (7 atoms, 16 k-points, light settings): 71 s (bands at 12 k-points) and 1.8 min (bands at 18 k-points) on 16 vCPUs (AMD EPYC).", "r²SCAN+SOC single point with band energies, 11 runs (7 atoms, 80 k-points): from 49 s (bands at 127 k-points) to 86 s (bands at 128 k-points) on 16 vCPUs (Intel Xeon), summing to 12 min.", "BoltzTraP2, band interpolation and Boltzmann transport (7 atoms, 8 bands, 2,023 irreducible k-points): 1.7 min on 16 vCPUs (AMD EPYC).", "BoltzTraP2, band interpolation and Boltzmann transport, 2 runs (7 atoms, 8 bands): 42 s (2,023 irreducible k-points) and 87 s (1,651 irreducible k-points) on 4 vCPUs (AMD EPYC).", "BoltzTraP2, band interpolation and search for valleys (7 atoms, 8 bands, 628 irreducible k-points): 23 s on 4 vCPUs (AMD EPYC).", "Together these used 5.9 vCPU-hours."]}}